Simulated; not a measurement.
{"formula": "Rb2PbHfTe4", "space_group": "P2/m", "property": "relaxed structure and formation energy", "method": {"name": "r²SCAN+rVV10", "program": "dft"}, "notes": ["A learned potential took the relaxation's first steps, and DFT finished it. No distortion of lower symmetry was looked for, except any that an order of spins or orbitals brings, so the crystal may be unstable against one.", "The values with spin–orbit coupling rest on a further run, with no atom moved. All the others leave it out. In our tests on four compounds of Pb, formation energies lay 0.12 eV per atom below measured enthalpies on average without the coupling, and 0.03 below with it.", "The hull is built from a list of measured and predicted phases of these elements, in the same method. Most of those were relaxed by a learned potential and then loosely by DFT, which in a few left the potential's cell as it was.", "In our tests the cohesive energies of 22 transition metals missed by 0.4 eV per atom on average, and a compound carries its elements' errors in proportion.", "Without spin–orbit coupling, which lowers free atoms of Tl, Pb, Bi and Po, the cohesive energy is too high.", "A label such as Rb1 counts that element's sites, in the structure's order.", "The formation energy is relative to bcc Rb, fcc Pb, hcp Hf and trigonal Te.", "Our list of phases has no other structure of this formula, so none was compared.", "Without spin–orbit coupling, the gap in r²SCAN+rVV10 of a compound of Pb, Bi or Po can be far wider than the real one, as it is in PbTe and Bi₂Te₃.", "With spin–orbit coupling a gap in r²SCAN+rVV10 is usually too narrow, so it needn't be nearer the real one than the gap without."], "caution": "Some of these results are doubtful; see the notes after them.", "values": {"formation_energy_eV_per_atom": -0.995, "energy_above_hull_meV_per_atom": 14, "cohesive_energy_eV_per_atom": 3.68, "band_gap_eV": 0.59, "gap_is_direct": false, "least_direct_gap_eV": 0.69, "density_g_per_cm3": 6.11, "volume_Å3_per_atom": 36.27, "magnetic_order": "none", "formation_energy_with_spin_orbit_eV_per_atom": -0.965, "band_gap_with_spin_orbit_eV": 0.46, "least_direct_gap_with_spin_orbit_eV": 0.55, "dimensions_of_bonding": 3, "is_polar": false, "nearest_neighbours_Å": {"Hf–Te": 2.89, "Pb–Te": 3.2, "Rb–Te": 3.51}, "neighbours": {"Rb1": "6 Te (4 at 3.73 and 2 at 3.76 Å) [RbTe₆ octahedron, angles 72 to 108°]", "Rb2": "6 Te (2 at 3.51 and 4 at 3.52 Å)", "Pb": "6 Te at 3.20 Å [PbTe₆ octahedron, angles 80 to 100°]", "Hf": "6 Te (2 at 2.89 and 4 at 2.97 Å) [HfTe₆ octahedron, angles 85 to 95°]", "Te1": "1 Hf at 2.89 Å, 2 Pb at 3.20 Å and 3 Rb (2 at 3.52 and 1 at 3.76 Å)", "Te2": "2 Hf at 2.97 Å, 1 Pb at 3.20 Å and 3 Rb (1 at 3.51 and 2 at 3.73 Å)"}, "lowest_mixture_of_other_formulas": [{"formula": "Rb2HfTe3", "space_group": "P2_1/c", "share_of_atoms": 0.75, "formation_energy_eV_per_atom": -1.182, "structure_is_by_analogy": true}, {"formula": "PbTe", "space_group": "Fm-3m", "share_of_atoms": 0.25, "formation_energy_eV_per_atom": -0.489, "structure_is_from": "the Materials Project"}], "energy_above_that_mixture_meV_per_atom": 14}, "structure": {"cell": {"a": 7.924, "b": 4.388, "c": 8.679, "beta": 105.94}, "sites": [["Rb", "1a", 0, 0, 0], ["Rb", "1e", 0.5, 0.5, 0], ["Pb", "1f", 0, 0.5, 0.5], ["Hf", "1g", 0.5, 0, 0.5], ["Te", "2m", 0.2636, 0, 0.7005], ["Te", "2n", 0.2918, 0.5, 0.3085]], "relaxed_in": "r²SCAN+rVV10", "before_relaxation": {"source": "a calculated one from the Alexandria database", "space_group": "P2/m", "cell": {"a": 8.025, "b": 4.445, "c": 8.787, "beta": 106.02}, "sites": [["Rb", "1a", 0, 0, 0], ["Rb", "1e", 0.5, 0.5, 0], ["Pb", "1f", 0, 0.5, 0.5], ["Hf", "1g", 0.5, 0, 0.5], ["Te", "2m", 0.265, 0, 0.6979], ["Te", "2n", 0.2941, 0.5, 0.3111]]}}, "notes_on_the_results": {"notes": ["With a gap as narrow as this crystal's, r²SCAN+rVV10 can put the wrong valley lowest, as it does in Ge.", "Through its 6 Te, Pb shares edges with 2 Pb and 4 Hf. Through its 6 Te, Hf shares edges with 4 Pb and 2 Hf. That count leaves out Rb.", "No moments survive from a start with parallel spins.", "The band gap is indirect, from the zone-boundary point k = (0.5, 0, 0) to the zone-boundary point k = (0.5, 0, −0.5). The least direct gap lies at the zone-boundary point k = (0.5, 0, 0). Here k is in the reciprocal axes of the conventional cell.", "Spin–orbit coupling changes the gap by at most a third, and on average narrows the direct gaps by under a third of the least one, so the bands are taken not to be inverted by it."], "on_the_method": {"known_error": "On compounds with a large volume per atom in our tests, it missed measured formation enthalpies by 0.06 eV per atom and volumes by 1.7% on average. Its competing phases and elements may have used any of our builds. Put on one zero, their energies agreed within 0.13 meV per atom in nine of ten, but about one magnetic run in fifty ended in another state."}}, "run_times": {"relaxation_and_ground_state": ["The learned potential PET-MAD, first guess at the structure, which DFT may not use (8 atoms): 7 s on 4 vCPUs (AMD EPYC).", "r²SCAN+rVV10 single point, 2 runs (8 atoms): 13 s (48 k-points) and 18 s (32 k-points, spin-polarised) on 4 vCPUs (Intel Xeon).", "r²SCAN+rVV10 single point (8 atoms, 192 k-points): 11 s on 16 vCPUs (Intel Xeon).", "r²SCAN+rVV10 relaxation, 2 runs (8 atoms): 8 s (72 k-points, 6 steps) and 14 s (140 k-points, 4 steps) on 16 vCPUs (Intel Xeon).", "r²SCAN+rVV10 single point with band energies (8 atoms, 80 k-points, bands at 139 k-points): 10 s on 16 vCPUs (AMD EPYC).", "r²SCAN+rVV10 single point with band energies, 3 runs (8 atoms, 80 k-points): from 14 s (bands at 10 k-points) to 20 s (bands at 26 k-points) on 4 vCPUs (Intel Xeon), summing to 49 s.", "r²SCAN+rVV10+SOC single point with band energies, 2 runs (8 atoms, 48 k-points): 9 s (bands at 13 k-points) and 9 s (with a search for the band edges over many further k-points) on 16 vCPUs (Intel Xeon).", "Together these used 22 vCPU-minutes."]}}